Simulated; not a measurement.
{"formula": "Ni7AsP2", "space_group": "I4/mmm", "property": "electric field gradients and quadrupole couplings", "method": {"name": "r²SCAN", "program": "our DFT code", "known_error": "In our tests on 74 crystals, 83 quadrupole couplings of various elements lay typically 10% from the measured ones, and within 25% four times in five, though small ones can be far off."}, "notes": ["The gradients are for atoms at rest. Vzz is the tensor's principal value of largest size. A coupling is the size of eQVzz/h, for the isotope's tabulated quadrupole moment Q (Stone, IAEA, INDC(NDS)-0833, 2021). A site's number counts its element's sites in the structure's order."], "caution": "Some of these results are doubtful; see the notes after them.", "values": {"sites": {"Ni1": {"Vzz_1e21_V_per_m2": -2.56, "asymmetry": 0.0, "isotope": "61Ni", "quadrupole_coupling_size_MHz": 10.0, "highest_NQR_line_MHz": 5.02}, "Ni2": {"Vzz_1e21_V_per_m2": 0.33, "asymmetry": 0.0, "isotope": "61Ni", "quadrupole_coupling_size_MHz": 1.28, "highest_NQR_line_MHz": 0.641}, "Ni3": {"Vzz_1e21_V_per_m2": -0.52, "asymmetry": 0.7, "isotope": "61Ni", "quadrupole_coupling_size_MHz": 2.05, "highest_NQR_line_MHz": 1.1}, "As": {"Vzz_1e21_V_per_m2": 0.43, "asymmetry": 0.0, "Vzz_axis": "along c", "isotope": "75As", "quadrupole_coupling_size_MHz": 3.2, "highest_NQR_line_MHz": 1.6}, "P": {"Vzz_1e21_V_per_m2": 1.17, "asymmetry": 0.0}}}, "structure": {"cell": {"a": 3.641, "c": 17.324}, "sites": [["Ni", "2a", 0, 0, 0], ["Ni", "4d", 0, 0.5, 0.25], ["Ni", "8g", 0, 0.5, 0.1008], ["As", "2b", 0, 0, 0.5], ["P", "4e", 0, 0, 0.1727]], "relaxed_in": "r²SCAN", "starting_structure": "a calculated one from the Alexandria database"}, "ground_state": {"method": "r²SCAN", "program": "our DFT code", "energy_above_hull_meV_per_atom": 34, "magnetic_order": "none"}, "notes_on_the_results": {"notes": ["By Löwdin's projections, As's p orbital along the axis of Vzz holds 1.29 electrons, and the two across it 1.29 each on average. These counts move charge from anions to cations, so they compare only between sites with like neighbours, and to about 0.03 electron. In our tests an imbalance of under 0.2 electron followed the gradient poorly.", "The gradient at Ni1, Ni2 and Ni3 is less sure than the known error says. In our repeats of gradients over 0.3 × 10²¹ V/m² that passed our other checks, our DFT code's and VASP's sizes differed by over a quarter at 17 of 48 sites of Ni and 12 of 44 of Ir, against 4% of all others.", "At Ni1, Ni2, Ni3 and P, a coarser mesh of k-points may change the gradient by up to a quarter, or by 0.04 × 10²¹ V/m² where it is small."]}, "run_times": {"this_property": ["Our DFT code, r²SCAN single point with electric field gradients (10 atoms, 3,456 k-points): 19 s on 16 vCPUs (AMD EPYC).", "Our DFT code, r²SCAN single point with electric field gradients (10 atoms, 1,600 k-points): 34 s on 4 vCPUs (AMD EPYC).", "Our DFT code, r²SCAN single point (10 atoms, 800 k-points): 30 s on 4 vCPUs (AMD EPYC).", "Together these used 9.3 vCPU-minutes."]}}